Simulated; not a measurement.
{"formula": "Y12Ni5Al", "space_group": "Immm", "property": "Bader charges", "method": {"name": "r²SCAN, with Bader's analysis of the density", "program": "our DFT code", "known_error": "In our tests on over 100 crystals, our DFT code's and VASP's mean charges of an element differed by 0.01 e in the median, and by about 0.3 e at most, in perchlorates, where our DFT code's match a calculation with all the electrons."}, "notes": ["Sites are numbered by element in the order of the structure's list, and are given only where an element's atoms differ by 0.05 e or more.", "A Bader charge is not an oxidation state: in a salt it's usually smaller, and in an alloy it also counts how the atoms share the space.", "Our own script averages the atoms' charges, and gives any maximum of the density on a bond between two like atoms of a non-metal or metalloid to those atoms.", "Electrons between the atoms, as in an electride, count as an atom's unless the density has a maximum there."], "values": {"mean_charges_e": {"Y": 1.07, "Ni": -2.07, "Al": -2.48}, "charges_of_unlike_sites_e": {"Y1": 0.76, "Y2": 1.19, "Y3": 1.25, "Ni1": -2.4, "Ni2": -1.95, "Ni3": -2.01}, "mean_basin_volumes_Å3": {"Y": 21.7, "Ni": 27.8, "Al": 44.1}}, "structure": {"cell": {"a": 9.364, "b": 9.608, "c": 9.852}, "sites": [["Y", "8l", 0, 0.1902, 0.2118], ["Y", "8m", 0.3042, 0, 0.3249], ["Y", "8n", 0.2974, 0.183, 0], ["Ni", "2a", 0, 0, 0], ["Ni", "4g", 0, 0.3649, 0], ["Ni", "4j", 0.5, 0, 0.1236], ["Al", "2c", 0.5, 0.5, 0]], "relaxed_in": "r²SCAN", "starting_structure": "a calculated one from the Alexandria database"}, "ground_state": {"method": "r²SCAN", "program": "our DFT code", "energy_above_hull_meV_per_atom": 0, "magnetic_order": "none"}, "run_times": {"this_property": ["Our DFT code, r²SCAN single point with Bader charges (18 atoms, 6×6×6 k-mesh): 30 s on 16 vCPUs (AMD EPYC)."]}}